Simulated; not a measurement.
{"formula": "Zn3WN4", "space_group": "Pmn2_1", "property": "effective masses", "method": {"name": "r²SCAN without spin–orbit coupling or phonons, as the bare bands' conductivity masses, averaged over each edge's carriers at 300 K", "program": "The DFT code and BoltzTraP2 26.3.1", "known_error": "In our tests against HSE06 with spin–orbit coupling, r²SCAN's mean masses were 8% off for the electrons of 12 semiconductors and 13% off for the holes of nine, which were mostly too light."}, "notes": ["A carrier's mass is the harmonic mean over directions.", "The distance to the next band is the least at one k-point, among the states within 0.1 eV of the edge.", "Coordinates of k are in the reciprocal axes of the conventional cell.", "The remaining notes are on the crystal's structure and ground state.", "The gap in r²SCAN is typically 20 to 30% too narrow, by our tests."], "values": {"electron_mass_mₑ": 1.2, "electron_masses_by_direction_mₑ": {"along a": 1.0, "along b": 1.2, "along c": 1.5}, "electron_density_of_states_mass_mₑ": 1.4, "effective_density_of_conduction_states_at_300_K_per_cm3": 4.1e+19, "conduction_bottom_at": "Γ", "distance_to_the_next_conduction_band_eV": 0.0, "hole_mass_mₑ": 1.6, "hole_masses_by_direction_mₑ": {"along b": 1.3, "along c": 1.7, "along a": 1.8}, "hole_density_of_states_mass_mₑ": 1.5, "effective_density_of_valence_states_at_300_K_per_cm3": 4.4e+19, "valence_top_at": "zone-boundary point k = (0, 0.5, 0)", "distance_to_the_next_valence_band_eV": 0.42}, "structure": {"cell": {"a": 6.514, "b": 5.635, "c": 5.308}, "sites": [["Zn", "2a", 0, 0.1676, 0], ["Zn", "4b", 0.2486, 0.3324, 0.4992], ["W", "2a", 0, 0.83, 0.4999], ["N", "2a", 0, 0.1433, 0.6162], ["N", "2a", 0, 0.8292, 0.1496], ["N", "4b", 0.2366, 0.6735, 0.6158]], "relaxed_in": "r²SCAN", "starting_structure": "a calculated one from the Materials Project"}, "ground_state": {"method": "r²SCAN", "program": "dft", "energy_above_hull_meV_per_atom": 0, "magnetic_order": "none"}, "run_times": {"this_property": ["r²SCAN single point with band energies (16 atoms, 48 k-points, bands at 63 k-points): 22 s on 4 vCPUs (AMD EPYC).", "r²SCAN single point with band energies, 4 runs (16 atoms, 48 k-points): from 17 s (bands at 248 k-points) to 32 s (bands at 320 k-points) on 16 vCPUs (AMD EPYC), summing to 99 s.", "BoltzTraP2, band interpolation and Boltzmann transport (16 atoms, 6 bands, 553 irreducible k-points): 5 s on 4 vCPUs (Intel Xeon).", "Together these used 28 vCPU-minutes."]}}